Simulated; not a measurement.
{"formula": "K3PmCl6", "space_group": "P2_1/c", "property": "effective masses", "method": {"name": "r²SCAN+rVV10 without spin–orbit coupling or phonons, as the bare bands' conductivity masses, averaged over each edge's carriers at 300 K", "program": "Our DFT code and BoltzTraP2 26.3.1"}, "notes": ["A carrier's mass is the harmonic mean over directions.", "The distance to the next band is the least at one k-point, among the states within 0.1 eV of the edge.", "A density-of-states mass gives the effective density of states at 300 K, and can lie under the conductivity mass where a band isn't parabolic.", "Real 4f levels, which are left out, can lie within the gap, and then take the place of a band edge.", "The remaining notes are on the crystal's structure and ground state.", "Pm is calculated as trivalent, with its 4f electrons held in the core, so their moment and levels are left out. Its PAW file is pslibrary's, regenerated with an added f projector that was set by agreement with VASP.", "The gap in r²SCAN+rVV10 is usually too narrow, but the 4f levels that are left out, above all Pr's and Tb's, can really lie inside a wide gap, and make the real one narrower still."], "caution": "Some of these results are doubtful; see the notes after them.", "values": {"electron_mass_mₑ": 23, "electron_masses_by_direction_mₑ": {"at 16° from a": 20, "along b": 22, "at 16° from the normal to the ab plane": 30}, "electron_density_of_states_mass_mₑ": 17, "effective_density_of_conduction_states_at_300_K_per_cm3": 1.7e+21, "conduction_bottom_at": "Γ", "distance_to_the_next_conduction_band_eV": 0.0, "hole_mass_mₑ": 17, "hole_masses_by_direction_mₑ": {"normal to the ab plane": 8.5, "along b": 37, "along a": 38}, "hole_density_of_states_mass_mₑ": 20, "effective_density_of_valence_states_at_300_K_per_cm3": 2.3e+21, "valence_top_at": "Γ", "distance_to_the_next_valence_band_eV": 0.0}, "structure": {"cell": {"a": 7.314, "b": 7.977, "c": 12.566, "beta": 122.83}, "sites": [["K", "2a", 0, 0, 0], ["K", "4e", 0.2081, 0.0841, 0.742], ["Pm", "2d", 0.5, 0, 0.5], ["Cl", "4e", 0.1398, 0.175, 0.4423], ["Cl", "4e", 0.257, 0.714, 0.4208], ["Cl", "4e", 0.4048, 0.0624, 0.2628]], "relaxed_in": "r²SCAN+rVV10", "starting_structure": "a calculated one from the Open Quantum Materials Database"}, "ground_state": {"method": "r²SCAN+rVV10", "program": "our DFT code", "energy_above_hull_meV_per_atom": 41, "magnetic_order_without_4f_moments": "none"}, "notes_on_the_results": {"notes": ["A check of the slopes at some points suggests that the interpolation makes the holes about 10% too heavy.", "The remaining notes are on the crystal's structure and ground state.", "Learned potentials relaxed some other structures of this formula and put them higher, and DFT didn't calculate them, so one may still be lower."], "on_the_method": {"known_error": "We have no test on bands as narrow as its electrons' and holes', whose masses depend strongly on the functional, and whose real carriers often hop as small polarons."}}, "run_times": {"this_property": ["Our DFT code, r²SCAN+rVV10 single point with band energies, 5 runs (20 atoms, 24 k-points): from 27 s (bands at 33 k-points) to 57 s (bands at 320 k-points) on 16 vCPUs (Intel Xeon), summing to 3.1 min.", "Our DFT code, r²SCAN+rVV10 single point with band energies (20 atoms, 24 k-points, bands at 1 k-point): 14 s on 4 vCPUs (Intel Xeon).", "BoltzTraP2, band interpolation and Boltzmann transport (20 atoms, 22 bands, 318 irreducible k-points): 7 s on 4 vCPUs (Intel Xeon).", "Together these used 51 vCPU-minutes."]}}